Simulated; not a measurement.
{"formula": "SmYBr3", "space_group": "C2/m", "property": "relaxed structure and formation energy", "method": {"name": "r²SCAN+rVV10", "program": "our DFT code"}, "notes": ["The hull is built from a list of measured and predicted phases of these elements, in the same method. Most of those were relaxed by a learned potential and then loosely by DFT, which in a few left the potential's cell as it was.", "A label such as Br1 counts that element's sites, in the structure's order.", "Our list of phases has no other structure of this formula, so none was compared.", "Sm is calculated as trivalent, with its 4f electrons held in the core, so their moment and levels are left out. Its PAW file is pslibrary's, regenerated with an added f projector that was set by agreement with VASP."], "values": {"formation_energy_eV_per_atom": -1.776, "energy_above_hull_meV_per_atom": 0, "band_gap_eV": 0.74, "gap_is_direct": false, "least_direct_gap_eV": 0.81, "density_g_per_cm3": 5.26, "volume_Å3_per_atom": 30.24, "magnetic_order_without_4f_moments": "none", "dimensions_of_bonding": 3, "is_polar": false, "nearest_neighbours_Å": {"Sm–Br": 2.88, "Y–Br": 2.89}, "neighbours": {"Sm": "5 Br at 2.88 to 3.01 Å", "Y": "5 Br (2 at 2.89, 2 at 2.91 and 1 at 3.52 Å) and 1 Y at 3.33 Å", "Br1": "2 Y at 2.89 Å and 1 Sm at 2.91 Å", "Br2": "1 Sm at 2.88 Å and 3 Y (2 at 2.91 and 1 at 3.52 Å)", "Br3": "3 Sm (1 at 3.00 and 2 at 3.01 Å)"}, "shortest_distances_of_other_pairs_Å": {"Sm–Y": 3.79, "Sm–Sm": 3.94}, "lowest_mixture_of_other_formulas": [{"formula": "Sm2Br3", "space_group": "C2/m", "share_of_atoms": 0.5, "formation_energy_eV_per_atom": -1.786, "structure_is_by_analogy": true}, {"formula": "Y2Br3", "space_group": "C2/m", "share_of_atoms": 0.5, "formation_energy_eV_per_atom": -1.764, "structure_is_from": "the Materials Project"}], "energy_above_that_mixture_meV_per_atom": -1}, "structure": {"cell": {"a": 16.291, "b": 3.937, "c": 10.785, "beta": 119.04}, "sites": [["Sm", "4i", 0.1362, 0, 0.2887], ["Y", "4i", 0.4174, 0, 0.0484], ["Br", "4i", 0.0498, 0, 0.7357], ["Br", "4i", 0.2269, 0, 0.1159], ["Br", "4i", 0.3437, 0, 0.4869]], "relaxed_in": "r²SCAN+rVV10", "before_relaxation": {"source": "a calculated one from the Alexandria database", "space_group": "C2/m", "cell": {"a": 18.031, "b": 3.952, "c": 11.432, "beta": 123.28}, "sites": [["Sm", "4i", 0.1372, 0, 0.2858], ["Y", "4i", 0.4262, 0, 0.0426], ["Br", "4i", 0.037, 0, 0.7454], ["Br", "4i", 0.2149, 0, 0.1179], ["Br", "4i", 0.3361, 0, 0.4925]]}}, "notes_on_the_results": {"notes": ["DFT reaches this structure both by itself and after a learned potential has taken the relaxation's first steps. No distortion of lower symmetry was looked for, except any that an order of spins or orbitals brings, so the crystal may be unstable against one.", "Through its 5 Br, Sm shares edges with 2 Sm, and corners with 2 Sm (Sm–Br–Sm 82°) and 5 Y. Through its 5 Br, Y shares edges with 4 Y, and corners with 5 Sm.", "The crystal's strongest bonds, judged by their lengths, formed layers before its relaxation, and now form a three-dimensional network. A bond that joins them, Y–Br, has shortened from 4.34 to 3.52 Å.", "The formation energy is relative to rhombohedral Sm, hcp Y (ferromagnetic in r²SCAN+rVV10, unlike the real metal; the moments lower that metal by about 40 meV per Y atom) and solid Br₂.", "Holding 4f in the core leaves false steps in formation energy from one lanthanide to the next. The energy above the hull mostly cancels these steps. A frozen 4f shell overstates the lanthanides' contraction. In our r²SCAN tests against measured cells, insulators' volumes were typically 2% too large with Pr or Nd and 1 to 2% too small with Dy to Tm, against 0.5% too large with Y, La or Lu. Sm's empty 4f level may really lie below the conduction band, and narrow the gap. Sm is really divalent in salts such as its diiodide, but is held trivalent here. This crystal's salt-forming anions can't take three electrons from each Sm, so it may really hold Sm²⁺, with another gap, volume and energy, or lie above a mixture that does.", "No moments survive from a start with parallel spins.", "The band gap is indirect, from a point near k = (0.05, 0.28, −0.07) to a point near k = (0, 0.41, 0). At their nearest, the two edges' k-points lie 0.20 Å⁻¹ apart. The least direct gap lies at a point near k = (0, 0.36, 0). Here k is in the reciprocal axes of the conventional cell."], "on_the_method": {"known_error": "On compounds with a large volume per atom in our tests, it missed measured formation enthalpies by 0.06 eV per atom and volumes by 1.7% on average. Its competing phases and elements may have used any of our builds. Put on one zero, their energies agreed within 0.13 meV per atom in nine of ten, but about one magnetic run in fifty ended in another state."}}, "run_times": {"relaxation_and_ground_state": ["The learned potential PET-OMat, first guess at the structure, which DFT may not use (10 atoms): 7 s on 4 vCPUs (Intel Xeon).", "Our DFT code, r²SCAN+rVV10 single point, 2 runs (10 atoms, spin-polarised): 22 s (24 k-points) and 25 s (36 k-points) on 4 vCPUs (Intel Xeon).", "Our DFT code, r²SCAN+rVV10 single point, 3 runs (10 atoms): from 7 s (144 k-points) to 11 s (160 k-points) on 16 vCPUs (Intel Xeon), summing to 27 s.", "Our DFT code, r²SCAN+rVV10 relaxation, 4 runs (10 atoms): from 8 s (81 k-points, 2 steps) to 16 s (81 k-points, 9 steps) on 16 vCPUs (Intel Xeon), summing to 45 s.", "Our DFT code, r²SCAN+rVV10 single point with band energies, 2 runs (10 atoms, 81 k-points): 4 s (bands at 133 k-points) and 10 s (bands at 43 k-points) on 16 vCPUs.", "Our DFT code, r²SCAN+rVV10 single point with band energies (10 atoms, 81 k-points, bands at 15 k-points): 20 s on 4 vCPUs (Intel Xeon).", "Together these used 28 vCPU-minutes."]}}